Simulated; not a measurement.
{"series": "Loss of an alkene from OtBu in MCl3(OtBu), in the gas", "what_changes": "the central atom, M", "about": "These values are gathered from the members' own records, and the series may have further members that aren't given here. A pair of members is compared in the methods that have both. The methods disagree on it if two put it in opposite orders, each by more than any stated margin, and it's otherwise too close to tell if one is within that margin. Signs are counted likewise. A percentage is null where the mean size is within the margin. Agreement between methods doesn't show that they're right.", "quantities": [{"quantity": "the reaction's enthalpy at 298 K, in kJ/mol", "methods_and_checks": ["Single points, in Gaussian bases, on PBE0-D3(BJ) structures, with shared vibrational and spin–orbit terms. CCSD(T) is in a triple-zeta basis, with MP2's correction to quadruple zeta. A member may never have been made. The check that follows covers only the members that are marked as within it. On 16 measured enthalpies of reductive elimination (of H2, CH4, SiH4 or a halogen, mostly from groups 13 and 14), ωB97M-V is off by a mean of 11 kJ/mol (3.7%), and passes the marks that were set beforehand."], "members": [{"member": "TiCl3(OtBu)", "ωB97M-V": 92.3, "PBE0-D3(BJ)": 99.8, "r²SCAN-D4": 96.4, "ωB97M(2)": 104.1, "CCSD(T)": 101.6}, {"member": "ZrCl3(OtBu)", "ωB97M-V": 83.3, "PBE0-D3(BJ)": 90.8, "r²SCAN-D4": 87.4, "ωB97M(2)": 91.0, "CCSD(T)": 87.9}, {"member": "HfCl3(OtBu)", "ωB97M-V": 80.9, "PBE0-D3(BJ)": 87.5, "r²SCAN-D4": 84.3, "ωB97M(2)": 89.6, "CCSD(T)": 84.3}, {"member": "SiCl3(OtBu)", "ωB97M-V": 67.6, "PBE0-D3(BJ)": 70.6, "r²SCAN-D4": 66.5, "ωB97M(2)": 68.9, "CCSD(T)": 64.3}, {"member": "GeCl3(OtBu)", "ωB97M-V": 65.6, "PBE0-D3(BJ)": 68.6, "r²SCAN-D4": 65.6, "ωB97M(2)": 68.3, "CCSD(T)": 64.5}, {"member": "SnCl3(OtBu)", "ωB97M-V": 68.2, "PBE0-D3(BJ)": 71.8, "r²SCAN-D4": 69.1, "ωB97M(2)": 71.3, "CCSD(T)": 68.3}], "agreement": {"margin": 4.0, "all methods": {"on_each_member's_sign": {"agree": 6, "disagree": 0}, "on_each_pair's_order": {"agree": 11, "disagree": 0, "too_close_to_tell": 4}}, "PBE0-D3(BJ) against ωB97M-V": {"on_each_member's_sign": {"agree": 6, "disagree": 0}, "on_each_pair's_order": {"agree": 11, "disagree": 0, "too_close_to_tell": 4}, "mean_difference": 5.2, "mean_absolute_difference_as_percent_of_the_mean_size": 6.8, "mean_absolute_difference_in_changes_between_members_as_percent_of_their_mean_size": 20.2}, "r²SCAN-D4 against ωB97M-V": {"on_each_member's_sign": {"agree": 6, "disagree": 0}, "on_each_pair's_order": {"agree": 11, "disagree": 0, "too_close_to_tell": 4}, "mean_difference": 1.9, "mean_absolute_difference_as_percent_of_the_mean_size": 3.0, "mean_absolute_difference_in_changes_between_members_as_percent_of_their_mean_size": 21.1}, "ωB97M(2) against ωB97M-V": {"on_each_member's_sign": {"agree": 6, "disagree": 0}, "on_each_pair's_order": {"agree": 11, "disagree": 0, "too_close_to_tell": 4}, "mean_difference": 5.88, "mean_absolute_difference_as_percent_of_the_mean_size": 7.7, "mean_absolute_difference_in_changes_between_members_as_percent_of_their_mean_size": 38.9}, "CCSD(T) against ωB97M-V": {"on_each_member's_sign": {"agree": 6, "disagree": 0}, "on_each_pair's_order": {"agree": 11, "disagree": 0, "too_close_to_tell": 4}, "mean_difference": 2.17, "mean_absolute_difference_as_percent_of_the_mean_size": 4.8, "mean_absolute_difference_in_changes_between_members_as_percent_of_their_mean_size": 43.1}}}, {"quantity": "the saddle point's enthalpy over the separate reactants at 298 K, in kJ/mol", "methods_and_checks": ["Single points, in Gaussian bases, on PBE0-D3(BJ) structures, with shared vibrational and spin–orbit terms. CCSD(T) is in a triple-zeta basis, with MP2's correction to quadruple zeta. A member may never have been made. The check that follows covers only the members that are marked as within it. A check on 9 measured activation energies (of β-hydride elimination from alkyls of B, Al and Ga, and of the decay of SiH4, Si2H6 and GeH4) missed its marks, as only 5 gave a saddle in PBE0. With ωB97M-V added for such saddles, 9 of the same cases give one, and ωB97M-V is off by a mean of 10 kJ/mol (6.3%), and most on Si2H6, whose saddle lies under its products. Its changes between like molecules are 83% off, and too few are clear for a verdict."], "members": [{"member": "TiCl3(OtBu)", "ωB97M-V": 156.1, "PBE0-D3(BJ)": 163.1, "r²SCAN-D4": 154.1, "ωB97M(2)": 153.9, "CCSD(T)": 170.3}, {"member": "ZrCl3(OtBu)", "ωB97M-V": 192.3, "PBE0-D3(BJ)": 192.5, "r²SCAN-D4": 178.5, "ωB97M(2)": 192.8, "CCSD(T)": 204.3}, {"member": "HfCl3(OtBu)", "ωB97M-V": 205.9, "PBE0-D3(BJ)": 203.7, "r²SCAN-D4": 187.7, "ωB97M(2)": 205.9, "CCSD(T)": 216.2}, {"member": "SiCl3(OtBu)", "ωB97M-V": 190.3, "PBE0-D3(BJ)": 185.4, "r²SCAN-D4": 170.2, "ωB97M(2)": 195.1, "CCSD(T)": 202.9}, {"member": "GeCl3(OtBu)", "ωB97M-V": 197.4, "PBE0-D3(BJ)": 190.0, "r²SCAN-D4": 173.3, "ωB97M(2)": 199.9, "CCSD(T)": 207.6}, {"member": "SnCl3(OtBu)", "ωB97M-V": 212.0, "PBE0-D3(BJ)": 203.1, "r²SCAN-D4": 186.1, "ωB97M(2)": 211.5, "CCSD(T)": 218.8}], "agreement": {"margin": 4.0, "all methods": {"on_each_member's_sign": {"agree": 6, "disagree": 0}, "on_each_pair's_order": {"agree": 11, "disagree": 1, "too_close_to_tell": 3}}, "PBE0-D3(BJ) against ωB97M-V": {"on_each_member's_sign": {"agree": 6, "disagree": 0}, "on_each_pair's_order": {"agree": 12, "disagree": 0, "too_close_to_tell": 3}, "mean_difference": -2.7, "mean_absolute_difference_as_percent_of_the_mean_size": 2.7, "mean_absolute_difference_in_changes_between_members_as_percent_of_their_mean_size": 31.7}, "r²SCAN-D4 against ωB97M-V": {"on_each_member's_sign": {"agree": 6, "disagree": 0}, "on_each_pair's_order": {"agree": 11, "disagree": 1, "too_close_to_tell": 3}, "mean_difference": -17.4, "mean_absolute_difference_as_percent_of_the_mean_size": 9.0, "mean_absolute_difference_in_changes_between_members_as_percent_of_their_mean_size": 46.0}, "ωB97M(2) against ωB97M-V": {"on_each_member's_sign": {"agree": 6, "disagree": 0}, "on_each_pair's_order": {"agree": 14, "disagree": 0, "too_close_to_tell": 1}, "mean_difference": 0.85, "mean_absolute_difference_as_percent_of_the_mean_size": 0.9, "mean_absolute_difference_in_changes_between_members_as_percent_of_their_mean_size": 13.4}, "CCSD(T) against ωB97M-V": {"on_each_member's_sign": {"agree": 6, "disagree": 0}, "on_each_pair's_order": {"agree": 12, "disagree": 0, "too_close_to_tell": 3}, "mean_difference": 11.0, "mean_absolute_difference_as_percent_of_the_mean_size": 5.7, "mean_absolute_difference_in_changes_between_members_as_percent_of_their_mean_size": 13.9}}}]}